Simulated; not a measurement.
{"property": "binding of a point defect to a dislocation", "host": "GaAs", "host_structure": "zinc-blende", "dislocation": "90° Shockley partial", "burgers_vector": "1/6⟨112⟩, 2.31 Å long", "line": "⟨110⟩", "glide_plane": "{111}", "core": "As core", "form": "glide set, with the double-period reconstruction", "defect": "As vacancy", "series": ["Substitutes for As, and its vacancy, at the 90° Shockley partial (As core; double period) in GaAs, by defect", "As vacancy at the dislocations of GaAs, by dislocation"], "definition": "The defect's energy in the perfect crystal less that at its best place found at the core, each over the same cell without it, so that a positive value means attraction. The defect is defined by the atoms added and removed, and may take any shape. The main value has the Fermi level at the middle of each method's own gap, and on each side the charge that HSE06 makes stable there, among those found. The cores' own bands keep their filling.", "cell": "A periodic cell of 576 atoms, 16.0 Å long along the line, has two straight dislocations of opposite sign, joined by a ribbon of intrinsic stacking fault. Each lies 20 Å from the nearest other, and the cell was strained to cancel its mean stress, except along the line. The two cores are chemically unlike, and can carry opposite charges, which shifts each one's electrostatic potential. One dislocation takes the defect.", "method": "Plane-wave PAW DFT in our DFT code, at 0 K, with no vibrations or spin–orbit coupling. Every run has a cutoff of 330 eV (the middle of its fade, and below the program's default for many elements), with our DFT code's larger frozen core for As, and Gaussian smearing of 0.01 eV. r²SCAN relaxed the structures, at its own lattice. The values in HSE06 and a dielectric-dependent r²SCAN hybrid (8.6% exact exchange, which is 1/ε∞ in r²SCAN) are single points on those. Each supercell's energy follows our DFT code's search for lower electronic states, magnetic ones included. The reference is a perfect supercell of 576 atoms with the same length along the line. Forces are under 0.02 eV/Å, at the k-point (¼, ¼, ¼). Charged cells have Kumagai and Oba's correction, with r²SCAN's static permittivity (a mean of 13.7), and the two cells are aligned by the potential at the atoms farthest from the cores. A charge counts only where our own test finds its carriers bound to the defect, and not spread through the cell or along a core. A carrier that only a hybrid's own relaxation would trap is missed.", "search": "At the core the learned potential PET-MAD made 64 relaxations, from unlike sites and from random leaps. At each charge of the main search another learned potential relaxed 44 starts. In 128 more in all, a neighbour had filled the vacancy. DFT relaxed 35 structures: the lowest of those and some sites picked for their strain or bonding, and at other charges its own lowest and some with a bond opened. The perfect crystal was searched likewise, with 31 in DFT.", "known_errors": "This kind of calculation missed its small check against measurements. In Si, r²SCAN binds neutral O 44% and neutral B 90% more strongly than measured, and neutral Au 53% more weakly, though measurements average over sites. A weaker check of sites, mostly against images of nitride alloys, passed with 9 of 10: in eight cases in GaN, AlN and diamond (four from one experiment) r²SCAN puts the solute on the observed side of the core, as its size alone would, and in GaN it picks the dislocation that gathers more Al, but not the one that gathers more Mg. Binding energies in other hosts, and the charge levels, are unchecked. In 15 repeats, a cell with 1.8 times the atoms changed r²SCAN's binding by 0.025 eV (3%) on average, and by up to 0.08 eV (20%) for a charged dopant in GaAs. In 5, a longer line changed it by 0.016 eV (1%) on average. In 29 random cases, two searches from different seeds, one twice as wide and neither with exchanges of atoms, gave main values within 0.05 eV in 25. For a vacancy and an interstitial in SiC they differed by 0.6 and 0.7 eV (19 and 66%). In 6 cases the energy at some charge differed by over 0.1 eV, so the other charges and the levels are less sure. On 67 bindings in 14 semiconductors, r²SCAN in VASP differed by 0.024 eV (2%) on average, and at most by 0.18 eV (43%), for Cu in InP. That leaves out five in which VASP ended in another spin state, and those in which it gave no value. In 58 tests of r²SCAN, PBEsol and RPBE on small cells, these settings gave forces within 0.5% of those at 600 eV with the default cores.", "doubts": ["A charged defect's binding here includes the electrostatic potential of a charged line, which depends on the distance to the other core, and in a real crystal on its screening."], "charge": {"at_the_core": -1, "in_the_perfect_crystal": 1}, "binding_energy_eV": {"r²SCAN": 2.35, "HSE06": 2.33, "dielectric-dependent r²SCAN hybrid": 2.43}, "agreement": "All find attraction. They span 0.10 eV, or 4% of their mean size.", "by_charge": {"+3": {"r²SCAN at the core": "leaves holes in a band", "r²SCAN in the perfect crystal": "4 Ga at 2.98 Å from the defect's middle, 0.0 μB, and metastable, as freeing carriers to a band gains 0.31 eV"}, "+2": {"r²SCAN at the core": "not calculated", "r²SCAN in the perfect crystal": "4 Ga at 2.69–2.74 Å from the defect's middle, 1.0 μB, and metastable, as freeing carriers to a band gains 0.28 eV"}, "+1": {"r²SCAN at the core": "1 Ga + 1 As at 2.19–2.30 Å from the defect's middle, 0.0 μB, and metastable, as freeing carriers to a band gains 0.16 eV", "r²SCAN in the perfect crystal": "2 Ga at 2.01–2.03 Å from the defect's middle, 0.0 μB"}, "0": {"r²SCAN at the core": "1 Ga + 1 As at 2.00–2.39 Å from the defect's middle, 1.0 μB, and metastable, as freeing carriers to a band gains 0.48 eV", "r²SCAN in the perfect crystal": "3 Ga at 1.98–2.28 Å from the defect's middle, 1.0 μB"}, "−1": {"r²SCAN at the core": "1 Ga + 3 As at 1.26–2.66 Å from the defect's middle, 0.0 μB", "r²SCAN in the perfect crystal": "4 Ga at 2.05–2.06 Å from the defect's middle, 0.0 μB", "binding_eV": {"r²SCAN": 2.47, "HSE06": 2.49}}, "−2": {"r²SCAN at the core": "1 Ga + 3 As at 1.76–2.49 Å from the defect's middle, 1.0 μB, but not stable while the clean core is neutral, so the core itself may hold these carriers", "r²SCAN in the perfect crystal": "3 As + 1 Ga at 2.18–2.40 Å from the defect's middle, 1.0 μB, and metastable, as freeing carriers to a band gains 0.16 eV"}, "−3": {"r²SCAN at the core": "1 Ga + 3 As at 2.06–2.46 Å from the defect's middle, 0.0 μB, but not stable while the clean core is neutral, so the core itself may hold these carriers", "r²SCAN in the perfect crystal": "3 As + 1 Ga at 2.17–2.53 Å from the defect's middle, 0.0 μB"}}, "charge_levels": {"about": "Transitions between the charges that count, in eV above the perfect crystal's valence edge, so with no shallow, hydrogen-like ones. HSE06 has only the charges that r²SCAN makes stable, or nearly so, in or near its gap, at the core or in the crystal. The core's are given only within the window in which the clean core stays neutral, as judged by the clean array's bands and by opening a bond to trap two carriers. Here it's narrowed by a deeper trap, which separate runs found by relaxing a guest's charged form without the guest.", "r²SCAN": {"crystal's_gap": 0.96, "in_the_perfect_crystal": {"+1/−1": 0.54, "−1/−3": 0.85}, "window": [0.2, 0.51], "at_the_core": "none found", "binding_eV_with_the_Fermi_level_at_the_window's_ends": [1.79, 2.41]}, "HSE06": {"crystal's_gap": 1.36, "in_the_perfect_crystal": {"+3/+1": 0.07, "+1/−1": 0.76, "−1/−3": 1.18}, "window": [0.25, 0.78], "at_the_core": "none found", "binding_eV_with_the_Fermi_level_at_the_window's_ends": [1.47, 2.49]}}, "by_place": {"about": "r²SCAN's binding at each unlike place that it relaxed, with the charge +1 there and in the perfect crystal. It leaves out 3 where the defect didn't hold that charge or the other dislocation changed, which may be lower.", "columns": ["x from the core's middle (Å)", "y", "the clean site's volume (% over the crystal's)", "nearest atoms", "binding (eV)"], "rows": [[-0.4, -0.6, 2.9, "1 Ga + 1 As at 2.19–2.30 Å from the defect's middle", 1.24], [0.8, -0.6, 1.9, "1 Ga + 1 As at 2.20–2.34 Å from the defect's middle", 1.2], [3.2, -0.5, 5.3, "1 As + 1 Ga at 2.24–2.60 Å from the defect's middle", 0.96], [-9.1, 9.5, 0.2, "2 Ga at 2.04–2.05 Å from the defect's middle", -0.03, "between the dislocations"]]}, "structures_in_r²SCAN": {"about": "Of the main states. Atoms are given in Å from the middle of the defect, with z along the line, and at the core y normal to {111}. The crystal's nearest neighbours are 2.45 Å apart.", "clean_core": {"period_ang": 8.02, "in_8.02_ang_of_line": {"rings_of_3_4_5_or_7_atoms": {"5": 4, "7": 8}, "atoms_without_their_four_usual_neighbours": {"As bonded to 1 As and 3 Ga": 4}}, "shortest_and_longest_bonds_ang": {"Ga–As": [2.39, 2.58], "As–As": [2.51, 2.51]}, "least_and_greatest_bond_angle_deg": [94, 133]}, "at_the_core": {"ang_from_the_core's_middle": 0.5, "side": "level with its middle", "nearest_atoms": "1 Ga + 3 As at 1.26–2.66 Å from the defect's middle", "moment_added_to_the_cell_muB": 0.0, "charge_correction_eV": 0.04, "shape": "An atom of the other element has filled the vacancy, which leaves an antisite and a vacancy of that element.", "atoms": ["Ga 0.72 0.04 -1.04", "As -1.96 -0.78 -0.36", "As 0.63 2.44 -0.23", "As -0.12 -0.76 2.55", "As 3.22 -0.71 -0.24", "Ga -3.33 0.06 1.57", "Ga -0.56 3.17 1.84", "Ga 1.12 0.11 -3.59", "Ga 0.38 -3.14 2.10", "Ga -3.19 0.08 -2.28", "Ga -0.58 3.39 -2.18", "Ga -2.70 -3.14 -0.22", "Ga 0.52 -3.68 -2.10", "As 1.55 -3.99 0.03", "As -3.00 2.51 1.76", "As -2.36 -0.91 3.58"]}, "in_the_perfect_crystal": {"nearest_atoms": "2 Ga at 2.01–2.03 Å from the defect's middle", "ang_off_its_site": 0.0, "host_atoms_that_moved_over_0.3_bonds": 0, "moment_added_to_the_cell_muB": 0.0, "charge_correction_eV": 0.06, "atoms": ["Ga -0.98 0.44 -1.70", "Ga -0.12 -2.01 -0.21", "Ga 2.68 0.94 -0.01", "Ga -1.36 0.95 2.34", "As 1.06 -3.10 1.83", "As -1.11 3.04 -1.91", "As -3.42 -0.03 -1.98", "As 0.00 -0.03 -3.95", "As -2.30 -3.22 -0.03", "As 1.12 -3.22 -2.01", "As 3.48 -0.01 2.04", "As 2.31 3.31 0.01", "As -1.15 3.31 2.01", "As 0.02 -0.01 4.05", "As 3.49 -0.02 -2.06", "As -3.53 -0.02 2.00"]}}, "run_times": ["r²SCAN relaxation of the host alone in the dipole's cell, with a search for lower electronic states, in our DFT code (576 atoms): 49 s on one H100.", "a search of a defect's sites and shapes, with the learned potential PET-MAD, 2 runs (576 atoms): 223 to 379 s each on 16 vCPUs (AMD EPYC).", "r²SCAN relaxation of the defect in the dipole's cell, with a search for lower electronic states, in our DFT code, 18 runs (575 atoms): 44 to 94 s each on one H200.", "relaxations with a learned potential, and not DFT, 21 runs (575 atoms): 4 to 20 s each on one shared H100.", "r²SCAN relaxation of the defect in the dipole's cell, with a search for lower electronic states, in our DFT code, 17 runs (575 atoms): 48 to 123 s each on one H100.", "HSE06 single point of the defect in the dipole's cell, with a search for lower electronic states, in our DFT code, 3 runs (575 atoms): 99 to 110 s each on one H100.", "HSE06 single point of the host alone in the dipole's cell, with a search for lower electronic states, in our DFT code (576 atoms): 87 s on one H200.", "HSE06 single point of the defect in the dipole's cell, with a search for lower electronic states, in our DFT code (575 atoms): 93 s on one H200.", "r²SCAN relaxation of carriers that the clean core traps, in the dipole's cell, with a search for lower electronic states, in our DFT code, 2 runs (576 atoms): 57 to 72 s each on one H200.", "HSE06 single point of carriers that the clean core traps, in the dipole's cell, with a search for lower electronic states, in our DFT code (576 atoms): 92 s on one H200.", "dielectric-dependent r²SCAN hybrid single point of the defect in the dipole's cell, with a search for lower electronic states, in our DFT code (575 atoms): 117 s on one H200.", "dielectric-dependent r²SCAN hybrid single point of the host alone in the dipole's cell, with a search for lower electronic states, in our DFT code (576 atoms): 120 s on one H200.", "r²SCAN relaxation of the host alone in the perfect supercell, with a search for lower electronic states, in our DFT code (576 atoms): 41 s on one H100.", "r²SCAN relaxation of the defect in the perfect supercell, with a search for lower electronic states, in our DFT code, 20 runs (575 atoms): 44 to 157 s each on one H100.", "r²SCAN relaxation of the defect in the perfect supercell, with a search for lower electronic states, in our DFT code, 11 runs (575 atoms): 43 to 133 s each on one H200.", "HSE06 single point of the defect in the perfect supercell, with a search for lower electronic states, in our DFT code (575 atoms): 89 s on one H200.", "HSE06 single point of the host alone in the perfect supercell, with a search for lower electronic states, in our DFT code (576 atoms): 87 s on one H200.", "HSE06 single point of the defect in the perfect supercell, with a search for lower electronic states, in our DFT code, 3 runs (575 atoms): 95 to 100 s each on one H100.", "dielectric-dependent r²SCAN hybrid single point of the defect in the perfect supercell, with a search for lower electronic states, in our DFT code (575 atoms): 127 s on one H100.", "dielectric-dependent r²SCAN hybrid single point of the host alone in the perfect supercell, with a search for lower electronic states, in our DFT code (576 atoms): 114 s on one H200."]}